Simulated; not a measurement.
{"formula": "K2NaAlF6", "space_group": "Fm-3m", "property": "elastic stiffness", "method": {"name": "r²SCAN, from the stresses under strains of about 1% with the atoms relaxed, at 0 K", "program": "dft", "known_error": "In our tests of r²SCAN on semiconductors and insulators without moments, the bulk modulus was typically 6% from the measured one (167 crystals), and the shear modulus 4%, mostly too high (57)."}, "notes": ["The constants are the independent ones, in Voigt's notation.", "The first three moduli are a polycrystal's, as Hill's means of Reuss's and Voigt's bounds, and they give the sound speeds and the Debye temperature. The hydrostatic bulk modulus is a single crystal's, in the limit of zero pressure. The minimum conductivity is Cahill's estimate of what vibrations alone would carry in the same solid fully disordered, at high temperature, and isn't the crystal's.", "An elastically stable crystal can still have unstable vibrations.", "The remaining notes are on the crystal's structure and ground state.", "The gap of a halide in r²SCAN is typically 25 to 35% too narrow, by our tests."], "structure": {"cell": {"a": 8.084}, "sites": [["K", "8c", 0.25, 0.25, 0.25], ["Na", "4a", 0, 0, 0], ["Al", "4b", 0.5, 0.5, 0.5], ["F", "24e", 0.2758, 0, 0]], "relaxed_in": "r²SCAN", "starting_structure": "a measured one from the Crystallography Open Database"}, "values": {"bulk_modulus_GPa": 54.4, "shear_modulus_GPa": 33.7, "young_modulus_GPa": 83.8, "poisson_ratio": 0.24, "elastically_stable": true, "elastic_constants_GPa": {"C11": 107, "C12": 28.2, "C44": 30.4}, "density_g_per_cm3": 3.04, "hydrostatic_bulk_modulus_GPa": 54.4, "bulk_modulus_bounds_GPa": [54.4, 54.4], "shear_modulus_bounds_GPa": [33.5, 34.0], "universal_anisotropy_index": 0.07, "bulk_over_shear_modulus": 1.61, "young_moduli_along_x_y_z_GPa": [95.0, 95.0, 95.0], "linear_compressibilities_along_x_y_z_per_TPa": [6.13, 6.13, 6.13], "longitudinal_sound_speed_km_per_s": 5.71, "transverse_sound_speed_km_per_s": 3.33, "mean_sound_speed_km_per_s": 3.69, "debye_temperature_K": 465, "minimum_lattice_thermal_conductivity_W_per_m_K": 1.2}, "measured": ["Measured: density 3.002 g/cm³ (elpasolite, calculated from X-ray cell).", "Measured: density 2.99 g/cm³ (elpasolite, measured specific gravity)."], "ground_state": {"method": "r²SCAN", "program": "dft", "energy_above_hull_meV_per_atom": 0, "magnetic_order": "none"}, "run_times": {"this_property": ["r²SCAN relaxation in a fixed cell for the elastic constants, 2 runs (10 atoms, 5×5×5 k-mesh): 9 s (3 steps) and 13 s (4 steps) on 4 vCPUs."]}}